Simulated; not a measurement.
{"formula": "SrIrSi2", "space_group": "Cmcm", "property": "Mössbauer parameters", "of": {"nucleus": "193Ir"}, "method": {"name": "r²SCAN", "program": "dft", "known_error": "These runs use's own PAW data, which differ from the ground state's."}, "notes": ["Spin–orbit coupling is left out, which can move the gradients at and beside Ir. In our tests it moved some heavy elements' by next to nothing, and Bi's in Bi₂Se₃ by over half.", "Where the asymmetry is near 1, the signs and Vzz's axis say little."], "values": {"sites": {"Ir": {"isomer_shift_mm_per_s": 1.11, "quadrupole_splitting_mm_per_s": 2.16, "Vzz_1e21_V_per_m2": 12.7, "asymmetry": 0.81, "Vzz_axis": "along c"}}}, "structure": {"cell": {"a": 4.487, "b": 17.264, "c": 4.058}, "sites": [["Sr", "4c", 0, 0.1048, 0.25], ["Ir", "4c", 0, 0.32, 0.25], ["Si", "4c", 0, 0.4592, 0.25], ["Si", "4c", 0, 0.7528, 0.25]], "relaxed_in": "r²SCAN", "starting_structure": "a calculated one from the Alexandria database"}, "ground_state": {"method": "r²SCAN", "program": "dft", "energy_above_hull_meV_per_atom": 29, "magnetic_order": "none"}, "notes_on_the_results": {"notes": ["The parameters are for atoms at rest. Velocities are for the γ ray of 73 keV. The splitting has the sign of eQVzz, for the ground level's tabulated quadrupole moment Q of +751 mb (Stone, IAEA, INDC(NDS)-0833, 2021).", "By Löwdin's projections in the DFT code, Ir's d orbitals hold 8.14 electrons, and dxy + dx²−y² − (dxz + dyz)/2 − dz² is −0.01, with z along the axis of Vzz. These counts move charge from anions to cations, so they compare only between sites with like neighbours, and to about 0.03 electron. A positive imbalance makes Vzz more positive, but uneven p orbitals, which aren't counted, often outweigh it.", "The isomer shift is against Ir metal, from the density at the nucleus by a straight line that is fitted to the measured shifts of 7 sites. So few sites make the known error itself unsure, and five of them are complex ions, which we calculated in salts of our own choice.", "The remaining notes are on the crystal's structure and ground state.", "Another structure of this formula, one built by analogy with a form of BaIrSi₂, in space group C222_1, lies 26 meV per atom below the crystal."]}, "run_times": {"this_property": ["r²SCAN single point with electric field gradients (8 atoms, 2,500 k-points): 2.0 min on 4 vCPUs (Intel Xeon).", "r²SCAN single point with electric field gradients on a coarser k-mesh as a check (8 atoms, 1,200 k-points): 32 s on 4 vCPUs (Intel Xeon).", "r²SCAN single point (8 atoms, 576 k-points): 25 s on 4 vCPUs (AMD EPYC).", "Together these used 12 vCPU-minutes."]}}